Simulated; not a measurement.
{"formula": "CsGdSiS4", "space_group": "P2_12_12_1", "property": "band gap and magnetic moments under pressure", "method": {"name": "r²SCAN+rVV10, from cells of slightly less and more volume with the shape and atoms relaxed, at 0 K", "program": "dft", "known_error": "In our tests of r²SCAN on nine mostly stiff crystals without moments, the gap's dE/d ln V was on average 1.0 eV from the measured one and its dE/dP 7 meV per GPa, though a soft crystal's error per GPa can be many times that, and those tests say nothing of a magnet's slopes."}, "notes": ["The remaining notes are on the crystal's structure and ground state.", "The gap in r²SCAN+rVV10 is typically 20 to 30% too narrow, by our tests.", "r²SCAN+rVV10 can choose the wrong magnetic order, or give one to a crystal that really has none."], "caution": "Some of these results are doubtful; see the notes after them.", "structure": {"cell": {"a": 6.348, "b": 6.689, "c": 17.59}, "sites": [["Cs", "4a", -0.0025, 0.01, 0.032], ["Gd", "4a", 0.2076, 0.5178, 0.7279], ["Si", "4a", 0.2106, 0.0193, 0.3343], ["S", "4a", 0.0531, 0.515, 0.0939], ["S", "4a", 0.0682, 0.748, 0.8553], ["S", "4a", 0.1052, 0.2457, 0.8465], ["S", "4a", 0.1134, 0.0696, 0.2205]], "relaxed_in": "r²SCAN+rVV10", "starting_structure": "a measured one from the Crystallography Open Database"}, "values": {"gap_slope_with_pressure_meV_per_GPa": 24.6, "gap_slope_with_log_volume_eV": -0.67, "least_direct_gap_slope_with_log_volume_eV": -0.74, "log_moment_slope_with_log_volume": 0.0, "hydrostatic_bulk_modulus_GPa": 27.0}, "ground_state": {"method": "r²SCAN+rVV10", "program": "dft", "energy_above_hull_meV_per_atom": 0, "band_gap_eV": 3.02, "magnetic_order": "antiferromagnetic", "kind_of_order_is_decided_in_this_method": false}, "notes_on_the_results": {"notes": ["With 2% less and more volume (steps of 0.02 in ln V), and the shape and atoms relaxed, in the same magnetic order, the pressure changes by +0.57 and −0.51 GPa, which is a bulk modulus of 27.0 GPa. Each 1% of volume changes a by 0.36%, b by 0.24% and c by 0.40%.", "The r²SCAN+rVV10 gap changes by +12 meV when squeezed and by −15 meV when stretched, so dE/d ln V is −0.67 eV and dE/dP is 24.6 meV per GPa.", "The least direct gap changes by +13 meV when squeezed and by −17 meV when stretched, so its dE/d ln V is −0.74 eV and its dE/dP is 27.5 meV per GPa.", "The integral of the spin density's size, which is 1.03 μB per atom, changes by −0.01% when squeezed and by +0.01% when stretched, so d ln m/d ln V is 0.00.", "A slope of under 1 eV in the volume is within the method's error, so even its sign is unsure.", "The remaining notes are on the crystal's structure and ground state.", "Learned potentials relaxed some other structures of this formula and put them higher, and DFT didn't calculate them, so one may still be lower.", "The magnetic order is undecided, since the lowest states are too close to rank with confidence.", "The gap depends on the order: in r²SCAN+rVV10 and on the same k-points, another state, with a net moment of 3.5 μB per formula unit, has a gap that is 0.07 eV narrower."]}, "run_times": {"this_property": ["r²SCAN+rVV10 relaxation in a fixed cell, 8 runs (28 atoms, 60 k-points, spin-polarised): from 1.7 min (3 steps) to 2.8 min (5 steps) on 16 vCPUs (AMD EPYC), summing to 17 min.", "r²SCAN+rVV10 single point with band energies, 3 runs (28 atoms, 60 k-points, bands at 39 k-points, spin-polarised): 77 to 92 s each on 16 vCPUs (AMD EPYC), summing to 4.2 min.", "Together these used 5.7 vCPU-hours."]}}